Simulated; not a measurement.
{"formula": "PtCu9Au2", "space_group": "P4/mmm", "property": "optical response and colour of a metal", "method": {"name": "r²SCAN", "program": "dft", "known_error": "In our tests on 21 metals, its reflectance near 633 nm missed the measured one by 4 percentage points in the median, but by 19 to 28 in copper, TiN and AuAl₂, and in an earlier test by 38 in VN."}, "notes": ["The spectrum is that of independent particles, without local fields or spin–orbit coupling. The free electrons' damping isn't calculated, but taken as 0.1 eV. The transitions between bands are smeared by 0.1 eV, and their lifetimes, which would smooth peaks and dips, are left out.", "A reflectance is a flat surface's at normal incidence, and the colour is that of its mirror reflection in daylight. They and ε are means over polarisations. The film is free-standing and has that mean ε, and the sunlight is AM1.5G. The sphere is far smaller than the wavelength, and a value for a range is a mean over photon energy.", "r²SCAN puts the filled d bands of Cu too high, so any transitions from them begin too low, in a true metal by some tenths of an eV.", "The lowest plasmon is taken as the first energy at which ε₁ rises through zero with an ε₂ under 2, or under 5 if that zero is sharp."], "structure": {"cell": {"a": 3.718, "c": 11.139}, "sites": [["Pt", "1a", 0, 0, 0], ["Cu", "1c", 0.5, 0.5, 0], ["Cu", "2e", 0, 0.5, 0.5], ["Cu", "2h", 0.5, 0.5, 0.3311], ["Cu", "4i", 0, 0.5, 0.1626], ["Au", "2g", 0, 0, 0.3314]], "relaxed_in": "r²SCAN", "starting_structure": "a calculated one from the Alexandria database"}, "values": {"unscreened_plasma_energy_of_free_electrons_eV": 6.28, "least_unscreened_plasma_energy_over_polarisations_eV": 6.14, "polarisation_of_plasmon_and_onset": "none, as they are those of the mean ε", "lowest_plasmon_eV": null, "interband_onset_eV": null, "reflectance_percent": {"450 nm": 57, "550 nm": 65, "633 nm": 70, "650 nm": 70}, "permittivity_at_633_nm": {"ε1": -12, "ε2": 13}, "interband_ε2": {"0.5 eV": 113, "0.75 eV": 90, "1 eV": 29, "1.25 eV": 18, "1.5 eV": 15, "2 eV": 12, "3 eV": 8.4, "5 eV": 5.0}, "plasmonic_quality_−ε1/ε2_at_633_nm": 0.92, "colour_CIELAB": {"L*": 84, "a*": 1, "b*": 7, "C*": 7}, "sunlight_absorbed_by_an_opaque_piece_percent": 26, "daylight_through_a_10_nm_film_percent": 32, "width_of_hyperbolic_range_eV": 0.0, "absorption_of_a_small_sphere_in_water_um2_per_um3": {"400 to 700 nm": 23, "700 to 1350 nm": 3.1}, "mean_interband_ε2_from_800_to_2500_nm": 50}, "ground_state": {"method": "r²SCAN", "program": "dft", "energy_above_hull_meV_per_atom": 0, "magnetic_order": "none"}, "notes_on_the_results": {"notes": ["The free electrons' plasma energy is 6.28 eV (6.3 across c and 6.1 along c). The mean ε₁ first rises through zero at 8.78 eV, but with an ε₂ of 2.7 that is too damped to count as a plasmon. With such a loss a zero counts only if its width is under a fifth of its energy, and this one's width is more than that energy. The mean ε has no plasmon up to 24 eV.", "The mean ε₂ of the transitions between bands is already over 1 at 0.3 eV, the lowest energy that is looked at, so no onset is given.", "The absorption of a small sphere of it in water has no strong, clear peak between 0.5 and 5 eV, but rises to 84 μm² per μm³ by 5 eV. The sphere's plasmon needs ε₁ near −3.5 and a small ε₂."]}, "run_times": {"this_property": ["r²SCAN single point with independent-particle optics (12 atoms, 384 k-points, 192-point k-mesh for the optics, 172 bands, k·p interpolation between the k-points): 2.2 min on 4 vCPUs (AMD EPYC)."]}}